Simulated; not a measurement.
{"formula": "Ca3Te2Se", "space_group": "Immm", "property": "Seebeck coefficient against doping and temperature", "of": {"carriers": "holes"}, "method": {"name": "Boltzmann equation at a constant relaxation time, on r²SCAN's bands with spin–orbit coupling and without rVV10", "program": "The DFT code and BoltzTraP2 26.3.1", "known_error": "In our only tests with gaps over 1 eV in r²SCAN, on three oxides and TiCoSb, whose gaps reach 2.2 eV, it fell short of all 14 measured coefficients, typically by a third."}, "notes": ["BoltzTraP2 interpolated the bands from 305 k-points that symmetry leaves distinct, and misses further points near the edges by about 1 meV.", "Each mass is that of one parabolic band with as many holes and the same conductivity or Seebeck coefficient.", "The values without an axis are for grains of all orientations side by side.", "While one sign of carrier conducts, the coefficient depends on how the relaxation time changes with energy, and not on its length. The second set of values has scattering in proportion to the density of states, which in doped crystals missed measurements by more, nearly always falling short, and sometimes had the wrong sign.", "Doping only moves the Fermi level in the static crystal's bands, which is crude at 10²¹ per cm³. Phonon drag and polarons are left out, and whether the crystal can be so doped or so heated isn't calculated.", "The remaining notes are on the crystal's structure and ground state.", "The gap in r²SCAN+rVV10 is typically 20 to 30% too narrow, by our tests.", "With spin–orbit coupling a gap in r²SCAN+rVV10 is usually too narrow, so it needn't be nearer the real one than the gap without."], "caution": "Some of these results are doubtful; see the notes after them.", "structure": {"cell": {"a": 4.372, "b": 6.224, "c": 13.181}, "sites": [["Ca", "2a", 0, 0, 0], ["Ca", "4i", 0, 0, 0.345], ["Te", "4j", 0.5, 0, 0.1692], ["Se", "2d", 0.5, 0, 0.5]], "relaxed_in": "r²SCAN+rVV10", "starting_structure": "a calculated one from the Alexandria database"}, "values": {"net_doping_per_cm3": [1e+18, 1e+19, 1e+20, 1e+21], "seebeck_coefficient_microvolt_per_K": {"300 K": [385, 201, 85, 27], "600 K": [507, 314, 156, 54], "900 K": [584, 388, 209, 79]}, "seebeck_coefficient_with_scattering_by_density_of_states_microvolt_per_K": {"300 K": [316, 135, 28, 4], "600 K": [418, 226, 76, 10], "900 K": [486, 291, 120, 19]}, "seebeck_coefficient_by_axis_microvolt_per_K": {"a": {"300 K": [381, 195, 71, 27], "600 K": [492, 298, 140, 55], "900 K": [567, 372, 196, 82]}, "b": {"300 K": [387, 204, 96, 28], "600 K": [520, 328, 168, 56], "900 K": [598, 402, 221, 82]}, "c": {"300 K": [394, 211, 98, 26], "600 K": [526, 333, 169, 49], "900 K": [597, 401, 218, 70]}}, "conductivity_over_relaxation_time_1e18_per_ohm_m_s": {"300 K": [0.063, 0.6, 4.8, 34], "600 K": [0.052, 0.51, 4.5, 33], "900 K": [0.046, 0.45, 4.2, 31]}, "conductivity_over_relaxation_time_by_axis_1e18_per_ohm_m_s": {"a": {"300 K": [0.1, 0.97, 6.8, 40], "600 K": [0.078, 0.76, 6.1, 39], "900 K": [0.063, 0.62, 5.5, 37]}, "b": {"300 K": [0.046, 0.44, 3.8, 32], "600 K": [0.04, 0.4, 3.8, 31], "900 K": [0.037, 0.37, 3.6, 29]}, "c": {"300 K": [0.041, 0.4, 3.7, 30], "600 K": [0.038, 0.38, 3.7, 29], "900 K": [0.036, 0.36, 3.5, 27]}}, "undoped_seebeck_coefficient_microvolt_per_K": {"900 K": -237}, "undoped_seebeck_coefficient_with_scattering_by_density_of_states_microvolt_per_K": {"900 K": 183}, "undoped_seebeck_coefficient_by_axis_microvolt_per_K": {"a": {"900 K": -69}, "b": {"900 K": -382}, "c": {"900 K": -300}}, "undoped_conductivity_over_relaxation_time_1e18_per_ohm_m_s": {"900 K": 0.00014}, "undoped_conductivity_over_relaxation_time_by_axis_1e18_per_ohm_m_s": {"a": {"900 K": 0.00016}, "b": {"900 K": 0.00013}, "c": {"900 K": 0.00012}}, "undoped_carriers_of_each_sign_per_cm3": {"900 K": 1200000000000000.0}, "fermi_level_below_the_valence_band_top_eV": {"300 K": [-0.05, 0.02, 0.14, 0.43], "600 K": [-0.17, -0.04, 0.12, 0.42], "900 K": [-0.31, -0.13, 0.07, 0.4]}, "conductivity_mass_in_electron_masses": {"300 K": [0.45, 0.47, 0.59, 0.83], "600 K": [0.54, 0.55, 0.62, 0.86], "900 K": [0.62, 0.62, 0.67, 0.9]}, "seebeck_mass_in_electron_masses": {"300 K": [0.43, 0.45, 0.64, 0.9], "600 K": [0.56, 0.57, 0.69, 0.91], "900 K": [0.67, 0.68, 0.75, 0.91]}, "highest_power_factor_over_relaxation_time_1e10_W_per_m_K2_s": {"300 K": 3.8, "600 K": 12, "900 K": 23}, "doping_at_that_power_factor_per_cm3": {"300 K": 2e+20, "600 K": 3e+20, "900 K": 4e+20}, "seebeck_coefficient_at_that_power_factor_microvolt_per_K": {"300 K": 64, "600 K": 106, "900 K": 128}, "with_a_coefficient_of_at_least_100_microvolt_per_K": {"highest_power_factor_over_relaxation_time_1e10_W_per_m_K2_s": {"300 K": 3.1}, "doping_at_that_power_factor_per_cm3": {"300 K": 6e+19}, "seebeck_coefficient_at_that_power_factor_microvolt_per_K": {"300 K": 101}}, "gap_of_these_bands_eV": 1.73}, "ground_state": {"method": "r²SCAN+rVV10", "program": "dft", "energy_above_hull_meV_per_atom": 23, "magnetic_order": "none"}, "notes_on_the_results": {"notes": ["The bands have a gap of 1.73 eV, against a gap of 1.93 eV without spin–orbit coupling.", "Within 0.3 eV of their top, the valence bands have maxima at Γ (one valley) and at Γ (one valley, 0.14 eV lower).", "The undoped values hang on the gap, and the coefficient above all on the assumption that electrons and holes have the same relaxation time. At 900 K the two sets disagree even in its sign, so the bands alone don't settle it. At 900 K they hold only for a perfect crystal, since a real one's defects can outnumber so few carriers. At 900 K the coefficient can be tens of μV/K off, since the sums count no state over 18 kT from the Fermi level. At 300 and 600 K the gap is too wide for the sums to give them.", "The highest power factor is sought among the dopings of 10¹⁷ to 10²¹ per cm³ that give the coefficient the carriers' own sign, and leave the Fermi level within 0.5 eV of the gap. At 300 K its coefficient is under 100 μV/K in size, so the carriers' own conduction of heat would leave a poor thermoelectric."]}, "run_times": {"this_property": ["r²SCAN single point, 2 runs (6 atoms): 6 s (48 k-points) and 9 s (192 k-points) on 4 vCPUs (AMD EPYC).", "r²SCAN single point with band energies, 2 runs (6 atoms, 48 k-points): 7 s (bands at 24 k-points) and 15 s (bands at 78 k-points) on 4 vCPUs (AMD EPYC).", "r²SCAN+SOC single point with band energies, 3 runs (6 atoms, 48 k-points): from 11 s (bands at 42 k-points) to 31 s (bands at 124 k-points) on 16 vCPUs, summing to 69 s.", "BoltzTraP2, band interpolation and Boltzmann transport (6 atoms, 6 bands, 305 irreducible k-points): 5 s on 4 vCPUs (AMD EPYC).", "BoltzTraP2, band interpolation and search for valleys (6 atoms, 6 bands, 305 irreducible k-points): 4 s on 4 vCPUs (AMD EPYC).", "Together these used 21 vCPU-minutes."]}}